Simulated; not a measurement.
{"formula": "PtRuO4", "space_group": "Cmmm", "property": "Bader charges", "method": {"name": "r²SCAN, with Bader's analysis of the density", "program": "our DFT code", "known_error": "In our tests on over 100 crystals, our DFT code's and VASP's mean charges of an element differed by 0.01 e in the median, and by about 0.3 e at most, in perchlorates, where our DFT code's match a calculation with all the electrons."}, "notes": ["A Bader charge is not an oxidation state: in a salt it's usually smaller, and in an alloy it also counts how the atoms share the space.", "Our own script averages the atoms' charges, and gives any maximum of the density on a bond between two like atoms of a non-metal or metalloid to those atoms.", "Electrons between the atoms, as in an electride, count as an atom's unless the density has a maximum there.", "The values leave out spin–orbit coupling.", "The remaining notes are on the crystal's structure and ground state.", "The ground state's two gaps alone don't show whether spin–orbit coupling has inverted the bands.", "Without a U, r²SCAN can turn an insulating oxide or halide with moments into a metal.", "The magnetic orders were compared without spin–orbit coupling, which is strong on Ru, and can change which is lowest.", "r²SCAN can give a metal moments that are too large, or that the real one lacks, and can choose the wrong order."], "structure": {"cell": {"a": 6.423, "b": 6.388, "c": 3.136}, "sites": [["Pt", "2a", 0, 0, 0], ["Ru", "2c", 0.5, 0, 0.5], ["O", "4h", 0.1944, 0, 0.5], ["O", "4i", 0, 0.3114, 0]], "relaxed_in": "r²SCAN", "starting_structure": "a calculated one from the Open Quantum Materials Database"}, "values": {"mean_charges_e": {"Pt": 1.73, "Ru": 1.91, "O": -0.91}, "mean_basin_volumes_Å3": {"Pt": 12.3, "Ru": 10.7, "O": 10.3}}, "ground_state": {"method": "r²SCAN", "program": "our DFT code", "energy_above_hull_meV_per_atom": 7, "magnetic_order": "antiferromagnetic"}, "notes_on_the_results": {"notes": ["The remaining notes are on the crystal's structure and ground state.", "The crystal lies 7 meV per atom above another structure of this formula, one from Alexandria in space group I4_1md."]}, "run_times": {"this_property": ["Our DFT code, r²SCAN single point with Bader charges (12 atoms, 9×9×9 k-mesh, spin-polarised): 31 s on 16 vCPUs (AMD EPYC)."]}}